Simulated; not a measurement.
{"material": "LaRh₃ on GaN(10-10)", "family": "contacts to nitride semiconductors", "design": {"semiconductor": "GaN", "face": "(10-10)", "contact": "LaRh3"}, "name": "LaRh₃ on GaN(10-10)", "semiconductor": "GaN", "semiconductor_face": "(10-10)", "contact": "LaRh3", "contact_structure": "relaxed from COD 1539391", "contact_space_group": "R-3m", "spin": "none, so any magnetic order is left out", "terminating_element": null, "segregated_element": null, "method": "Periodic cells of alternating semiconductor and contact, each with two interfaces and its own orientation of the contact, which takes the strain. The learned potential PET-MAD chose each cell's endings and arrangement. Our DFT code then relaxed all but the semiconductor's middle in r²SCAN (PAW, 480 eV). A barrier joins r²SCAN's Fermi level to the bulk's HSE06 band edges through the electrostatic potential in that middle, with spin–orbit coupling in the valence edge. It and the interface energy are means of the cell's two interfaces. The interface energy is against the bulk semiconductor and the strained contact, whose strain energy is the learned potential's, at the chemical potentials given, which are in the middle of any range that is left free, and against the pure element for any added atoms. That with no reservoir has each cell at the potentials that favour it least, of those that the two crystals allow. A relaxation has settled once its forces are under 0.12 eV/Å and the next step promises under 0.03 eV, or once they are under 0.35 eV/Å and two steps have gained under 0.03 eV.", "check_against_measurements": {"summary": "This method failed its comparison with measurements on such contacts. Against published electron barriers of 13 contacts on GaN and AlN, it was 1.16 eV off (root mean square), though studies of n-type and p-type layers differ by more than that among themselves. Within one study, the difference between two contacts was 1.00 eV off, which is worse than the 0.42 eV of predicting none. AlGaN₂, BN, most compounds and interface energies are unchecked. That comparison came before the search was made to favour stoichiometric faces, and a rerun of most of its cases was still worse than predicting none. The calculated gaps of GaN and AlN are 3.15 and 5.61 eV, against a measured 3.43 (Liu et al., MRS Proceedings) and 6.02 (Physical Review B 82, 075208, 2010). So these values are this method's, and aren't known to be a real contact's.", "properties": {}}, "notes": ["every interface is clean and at 0 K; the search lets the outer 3 to 4 Å of each crystal mix, which for a reactive metal can take up most or all of the contact, as that may be only 11 Å thick", "the search is short and can miss the lowest arrangement, and the barriers have no image lowering or band bending", "the k-mesh is shifted to leave out the zone's centre, so states at a band's very edge aren't sampled; a negative barrier means that the Fermi level lies in the band, and its size is rough", "VASP supplied the band edges' small steps from the k-mesh to the true extrema, and the spin–orbit shift", "in choosing the cells, any more or less N than a stoichiometric face has was priced at whichever end of the semiconductor's range of chemical potentials favours it least"], "caution": "Some of these results are doubtful; see the notes after them.", "electron_barrier_eV": 1.34, "hole_barrier_eV": 1.81, "hse06_band_gap_eV": 3.15, "interface_energy_J_per_m2": 0.73, "interface_energy_with_no_reservoir_J_per_m2": 1.51, "values_are": "means over the cells", "cells_without_a_result": 0, "barrier_standard_error_eV": 0.19, "barrier_standard_error_is": "from the 0.27 eV by which such a contact's cells usually scatter", "chemical_potentials_against_the_elements_eV": {"Ga": -0.65, "N": -0.65, "La": -1.1, "Rh": -0.37}, "cells": [{"contact_face": "(0001)", "contact_strains_percent": [3.9, -2.3], "area_angstrom2": 49.7, "formula": "Ga48La13N48Rh28", "electron_barrier_eV": 1.36, "hole_barrier_eV": 1.8, "interface_energy_J_per_m2": 0.64, "k_mesh": [6, 4, 1], "largest_force_eV_per_angstrom": 0.132, "relaxation_settled": true, "thickest_mixed_layer_angstrom": 1.7, "contact_atoms": 41, "contact_atoms_over_3.6_angstrom_from_the_semiconductors": 27, "structure_from_the_learned_potential": {"lattice_angstrom": [[0.0, 5.194, 0.0], [-9.565, 0.0, 0.0], [2.999, -0.319, 38.063]], "species": ["Rh", "Rh", "Rh", "Rh", "Rh", "Rh", "Rh", "Rh", "Rh", "La", "La", "La", "Ga", "Ga", "N", "Ga", "N", "N", "N", "N", "N", "Ga", "Ga", "Ga", "Ga", "Ga", "Ga", "N", "N", "N", "N", "N", "N", "Ga", "Ga", "Ga", "Ga", "N", "Ga", "N", "Ga", "N", "Ga", "N", "Ga", "N", "Ga", "N", "Ga", "N", "Ga", "N", "Ga", "N", "Ga", "N", "Ga", "N", "Ga", "N", "Ga", "N", "Ga", "N", "Ga", "N", "Ga", "N", "Ga", "N", "Ga", "N", "Ga", "N", "Ga", "N", "Ga", "N", "Ga", "N", "Ga", "N", "Ga", "N", "Ga", "Ga", "N", "N", "Ga", "N", "N", "Ga", "N", "Ga", "N", "Ga", "Ga", "N", "N", "N", "Ga", "Ga", "Ga", "N", "N", "Ga", "N", "La", "La", "Rh", "Ga", "La", "La", "Rh", "Rh", "Rh", "Rh", "Rh", "Rh", "Rh", "Rh", "La", "La", "Rh", "Rh", "Rh", "Rh", "Rh", "Rh", "Rh", "Rh", "La", "La", "Rh", "Rh", "La", "La"], "cartesian_positions_angstrom": [[-6.855, 0.625, -14.874], [-4.501, 1.995, -14.767], [-9.176, 4.413, -14.753], [-9.232, 1.814, -14.798], [-2.046, 3.289, -14.682], [-4.324, 4.535, -14.526], [-1.334, 0.177, -12.848], [-8.205, 0.502, -12.65], [-5.515, 0.566, -12.585], [-6.363, 3.205, -12.298], [-3.163, 2.117, -12.141], [-0.028, 2.91, -12.044], [-1.562, 5.158, -10.289], [-4.834, 5.177, -10.211], [-4.783, 3.192, -10.188], [-7.96, 5.222, -10.164], [-7.96, 3.217, -10.121], [-1.588, 3.168, -10.112], [-3.189, 0.633, -9.32], [-0.012, 0.622, -9.214], [-6.383, 0.625, -9.173], [-6.364, 2.572, -9.168], [-3.2, 2.61, -9.151], [-9.558, 2.572, -9.094], [-3.188, 5.202, -7.414], [-0.003, 5.19, -7.362], [-6.378, 5.183, -7.347], [-3.193, 3.242, -7.345], [-6.373, 3.229, -7.343], [-9.562, 3.237, -7.308], [-1.608, 0.64, -6.462], [-4.77, 0.638, -6.457], [-7.976, 0.633, -6.435], [-4.784, 2.594, -6.424], [-1.602, 2.596, -6.42], [-7.959, 2.588, -6.415], [-4.778, 0.002, -4.604], [-4.782, 3.239, -4.598], [-1.597, 0.004, -4.604], [-1.597, 3.241, -4.596], [-7.972, -0.002, -4.592], [-7.969, 3.238, -4.592], [-6.377, 2.599, -3.682], [-6.377, 0.642, -3.682], [-3.188, 2.599, -3.682], [-3.188, 0.642, -3.682], [0.0, 2.599, -3.682], [0.0, 0.642, -3.682], [-3.188, 0.002, -1.841], [-3.188, 3.239, -1.841], [0.0, 0.002, -1.841], [0.0, 3.239, -1.841], [-6.377, 0.002, -1.841], [-6.377, 3.239, -1.841], [-4.783, 2.599, -0.92], [-4.783, 0.642, -0.92], [-1.594, 2.599, -0.92], [-1.594, 0.642, -0.92], [-7.971, 2.599, -0.92], [-7.971, 0.642, -0.92], [-1.594, 0.002, 0.92], [-1.594, 3.239, 0.92], [-7.971, 0.002, 0.92], [-7.971, 3.239, 0.92], [-4.783, 0.002, 0.92], [-4.783, 3.239, 0.92], [-3.188, 2.599, 1.841], [-3.188, 0.642, 1.841], [0.0, 2.599, 1.841], [0.0, 0.642, 1.841], [-6.377, 2.599, 1.841], [-6.377, 0.642, 1.841], [0.0, 0.002, 3.682], [0.0, 3.239, 3.682], [-6.377, 0.002, 3.682], [-6.377, 3.239, 3.682], [-3.188, 0.002, 3.682], [-3.188, 3.239, 3.682], [-1.588, 2.599, 4.585], [-1.587, 0.646, 4.593], [-7.969, 2.602, 4.619], [-7.967, 0.639, 4.622], [-4.789, 2.599, 4.583], [-4.795, 0.646, 4.588], [-4.827, 5.199, 6.414], [-1.56, 5.201, 6.426], [-4.809, 3.247, 6.412], [-1.569, 3.247, 6.416], [-7.96, 5.195, 6.47], [-7.962, 3.236, 6.478], [-3.206, 0.672, 7.235], [-3.19, 2.621, 7.274], [-6.388, 0.641, 7.446], [-9.566, 2.603, 7.394], [-9.537, 0.643, 7.399], [-6.364, 2.605, 7.406], [-3.243, 5.222, 9.01], [-3.195, 3.288, 9.085], [-6.255, 3.248, 9.231], [-0.082, 3.256, 9.222], [-6.317, 5.19, 9.3], [-9.58, 5.197, 9.245], [-1.69, 2.628, 10.09], [-1.648, 0.699, 9.941], [-4.718, 0.628, 10.184], [-4.668, 2.611, 10.178], [-8.006, 0.325, 10.503], [-7.928, 2.83, 10.786], [-2.739, 5.369, 11.917], [-3.872, 2.928, 12.503], [-8.848, 5.398, 12.479], [-5.719, 0.285, 12.929], [-0.922, 2.824, 13.571], [-7.902, 1.563, 14.418], [-7.909, 4.144, 14.501], [-3.271, 1.485, 14.671], [-3.188, 4.129, 14.878], [-5.534, 2.862, 14.653], [-0.777, 0.251, 14.688], [-2.322, 0.417, 16.836], [-7.242, 2.79, 16.696], [-0.724, 2.943, 16.974], [-5.539, 0.185, 16.702], [-3.922, 2.694, 16.867], [-8.582, 0.328, 16.69], [-0.686, 0.271, 18.877], [-5.538, 2.861, 18.87], [-3.088, 1.57, 19.072], [-7.892, 4.162, 18.866], [-3.099, 4.161, 18.904], [-7.904, 1.556, 18.921], [-0.676, 2.876, 20.451], [-5.513, 0.266, 20.372], [-2.184, 0.211, 21.174], [-7.078, 2.851, 21.145], [-3.84, 2.893, 21.913], [-8.639, 0.297, 22.024]]}, "structure_relaxed_in_r2scan": {"lattice_angstrom": [[0.0, 5.194, 0.0], [-9.565, 0.0, 0.0], [3.013, -0.412, 38.131]], "species": ["Rh", "Rh", "Rh", "Rh", "Rh", "Rh", "Rh", "Rh", "Rh", "La", "La", "La", "Ga", "Ga", "N", "Ga", "N", "N", "N", "N", "N", "Ga", "Ga", "Ga", "Ga", "Ga", "Ga", "N", "N", "N", "N", "N", "N", "Ga", "Ga", "Ga", "Ga", "N", "Ga", "N", "Ga", "N", "Ga", "N", "Ga", "N", "Ga", "N", "Ga", "N", "Ga", "N", "Ga", "N", "Ga", "N", "Ga", "N", "Ga", "N", "Ga", "N", "Ga", "N", "Ga", "N", "Ga", "N", "Ga", "N", "Ga", "N", "Ga", "N", "Ga", "N", "Ga", "N", "Ga", "N", "Ga", "N", "Ga", "N", "Ga", "Ga", "N", "N", "Ga", "N", "N", "Ga", "N", "Ga", "N", "Ga", "Ga", "N", "N", "N", "Ga", "Ga", "Ga", "N", "N", "Ga", "N", "La", "La", "Rh", "Ga", "La", "La", "Rh", "Rh", "Rh", "Rh", "Rh", "Rh", "Rh", "Rh", "La", "La", "Rh", "Rh", "Rh", "Rh", "Rh", "Rh", "Rh", "Rh", "La", "La", "Rh", "Rh", "La", "La"], "cartesian_positions_angstrom": [[-6.869, 0.648, -14.879], [-4.53, 2.096, -14.772], [-9.186, 4.437, -14.822], [-9.342, 1.833, -14.794], [-2.079, 3.388, -14.734], [-4.353, 4.658, -14.513], [-1.316, 0.149, -12.84], [-8.24, 0.53, -12.67], [-5.602, 0.589, -12.578], [-6.327, 3.2, -12.238], [-3.136, 2.068, -12.184], [-0.019, 2.961, -12.06], [-1.568, 5.161, -10.274], [-4.833, 5.201, -10.21], [-4.788, 3.213, -10.176], [-7.958, 5.246, -10.174], [-7.962, 3.238, -10.111], [-1.584, 3.172, -10.116], [-3.189, 0.649, -9.304], [-0.009, 0.627, -9.206], [-6.386, 0.646, -9.158], [-6.368, 2.59, -9.156], [-3.2, 2.624, -9.166], [-9.559, 2.575, -9.105], [-3.188, 5.207, -7.416], [0.002, 5.191, -7.365], [-6.379, 5.192, -7.345], [-3.192, 3.25, -7.348], [-6.373, 3.24, -7.328], [-9.562, 3.24, -7.31], [-1.604, 0.643, -6.462], [-4.768, 0.644, -6.453], [-7.976, 0.638, -6.429], [-4.781, 2.599, -6.426], [-1.603, 2.598, -6.426], [-7.962, 2.591, -6.414], [-4.778, 0.003, -4.606], [-4.782, 3.241, -4.595], [-1.598, 0.004, -4.609], [-1.596, 3.241, -4.596], [-7.972, 0.0, -4.593], [-7.97, 3.241, -4.588], [-6.377, 2.599, -3.682], [-6.377, 0.642, -3.682], [-3.188, 2.599, -3.682], [-3.188, 0.642, -3.682], [0.0, 2.599, -3.682], [0.0, 0.642, -3.682], [-3.188, 0.002, -1.841], [-3.188, 3.239, -1.841], [0.0, 0.002, -1.841], [0.0, 3.239, -1.841], [-6.377, 0.002, -1.841], [-6.377, 3.239, -1.841], [-4.783, 2.599, -0.92], [-4.783, 0.642, -0.92], [-1.594, 2.599, -0.92], [-1.594, 0.642, -0.92], [-7.971, 2.599, -0.92], [-7.971, 0.642, -0.92], [-1.594, 0.002, 0.92], [-1.594, 3.239, 0.92], [-7.971, 0.002, 0.92], [-7.971, 3.239, 0.92], [-4.783, 0.002, 0.92], [-4.783, 3.239, 0.92], [-3.188, 2.599, 1.841], [-3.188, 0.642, 1.841], [0.0, 2.599, 1.841], [0.0, 0.642, 1.841], [-6.377, 2.599, 1.841], [-6.377, 0.642, 1.841], [0.0, 0.002, 3.682], [0.0, 3.239, 3.682], [-6.377, 0.002, 3.682], [-6.377, 3.239, 3.682], [-3.188, 0.002, 3.682], [-3.188, 3.239, 3.682], [-1.588, 2.598, 4.588], [-1.586, 0.645, 4.593], [-7.969, 2.6, 4.617], [-7.967, 0.64, 4.619], [-4.789, 2.599, 4.586], [-4.794, 0.646, 4.588], [-4.823, 5.193, 6.415], [-1.563, 5.194, 6.426], [-4.804, 3.243, 6.415], [-1.575, 3.242, 6.416], [-7.961, 5.191, 6.465], [-7.962, 3.235, 6.471], [-3.204, 0.666, 7.243], [-3.19, 2.613, 7.287], [-6.386, 0.639, 7.432], [-9.568, 2.594, 7.386], [-9.539, 0.638, 7.389], [-6.364, 2.599, 7.398], [-3.242, 5.211, 9.018], [-3.2, 3.277, 9.096], [-6.257, 3.238, 9.222], [-0.078, 3.24, 9.202], [-6.322, 5.185, 9.293], [-9.578, 5.183, 9.242], [-1.682, 2.629, 10.127], [-1.643, 0.678, 9.954], [-4.727, 0.622, 10.183], [-4.675, 2.605, 10.19], [-7.992, 0.323, 10.488], [-7.933, 2.813, 10.764], [-2.763, 5.362, 11.905], [-3.9, 2.853, 12.546], [-8.843, 5.392, 12.482], [-5.739, 0.281, 12.91], [-0.922, 2.811, 13.539], [-7.929, 1.518, 14.468], [-7.928, 4.097, 14.435], [-3.254, 1.497, 14.759], [-3.251, 4.131, 14.8], [-5.557, 2.821, 14.678], [-0.785, 0.216, 14.736], [-2.36, 0.232, 16.847], [-7.286, 2.841, 16.685], [-0.779, 2.809, 16.973], [-5.544, 0.212, 16.732], [-3.973, 2.786, 16.906], [-8.562, 0.177, 16.713], [-0.712, 0.216, 18.884], [-5.591, 2.816, 18.865], [-3.107, 1.514, 19.034], [-7.905, 4.107, 18.928], [-3.112, 4.107, 19.007], [-7.897, 1.511, 18.891], [-0.67, 2.832, 20.502], [-5.54, 0.214, 20.45], [-2.194, 0.19, 21.206], [-7.109, 2.775, 21.174], [-3.855, 2.825, 21.976], [-8.682, 0.263, 22.085]]}}, {"contact_face": "(01-12)", "contact_strains_percent": [2.0, -2.3], "area_angstrom2": 49.7, "formula": "Ga48La13N48Rh24", "electron_barrier_eV": 1.33, "hole_barrier_eV": 1.82, "interface_energy_J_per_m2": 0.83, "rough_electron_barriers_at_the_semiconductors_upper_and_lower_faces_from_the_field_in_its_middle_eV": [1.22, 1.45], "k_mesh": [6, 4, 1], "largest_force_eV_per_angstrom": 0.2, "relaxation_settled": true, "thickest_mixed_layer_angstrom": 0.0, "contact_atoms": 37, "contact_atoms_over_3.6_angstrom_from_the_semiconductors": 27, "structure_from_the_learned_potential": {"lattice_angstrom": [[0.0, 5.194, 0.0], [-9.565, 0.0, 0.0], [0.273, 2.332, 37.239]], "species": ["Rh", "Rh", "Rh", "La", "Rh", "La", "Rh", "Rh", "La", "Rh", "Rh", "La", "La", "Ga", "Ga", "Ga", "N", "N", "N", "N", "Ga", "N", "N", "Ga", "Ga", "Ga", "N", "Ga", "Ga", "N", "N", "N", "N", "N", "Ga", "Ga", "Ga", "Ga", "N", "Ga", "N", "Ga", "N", "Ga", "N", "Ga", "N", "Ga", "N", "Ga", "N", "Ga", "N", "Ga", "N", "Ga", "N", "Ga", "N", "Ga", "N", "Ga", "N", "Ga", "N", "Ga", "N", "Ga", "N", "Ga", "N", "Ga", "N", "Ga", "N", "Ga", "N", "Ga", "N", "Ga", "N", "Ga", "N", "Ga", "N", "Ga", "Ga", "Ga", "N", "N", "N", "N", "Ga", "N", "N", "Ga", "Ga", "Ga", "Ga", "N", "Ga", "N", "N", "N", "N", "Ga", "Ga", "N", "Ga", "La", "La", "Rh", "La", "Rh", "Rh", "La", "Rh", "La", "Rh", "Rh", "Rh", "Rh", "Rh", "Rh", "La", "Rh", "La", "Rh", "Rh", "La", "Rh", "Rh", "Rh"], "cartesian_positions_angstrom": [[-0.387, 0.754, -16.041], [-2.692, 2.161, -16.056], [-0.301, 3.371, -15.898], [-6.798, 4.564, -15.594], [-5.374, 1.939, -15.189], [-3.242, 4.782, -14.967], [-8.044, 1.925, -14.466], [-1.203, 1.97, -13.845], [-9.489, 4.814, -13.154], [-6.149, 0.377, -12.779], [-3.26, 0.278, -12.369], [-6.497, 2.877, -12.107], [-2.963, 2.816, -11.998], [-4.778, 5.19, -10.259], [-7.864, 5.173, -10.164], [-1.704, 5.18, -10.154], [-7.93, 3.23, -10.151], [-4.786, 3.188, -10.114], [-1.649, 3.234, -10.045], [-9.559, 0.625, -9.374], [-9.561, 2.6, -9.301], [-6.335, 0.644, -9.196], [-3.234, 0.652, -9.15], [-6.354, 2.593, -9.103], [-3.23, 2.596, -9.051], [-9.564, 5.178, -7.438], [-9.558, 3.216, -7.412], [-6.365, 5.194, -7.346], [-3.199, 5.196, -7.323], [-6.373, 3.242, -7.306], [-3.202, 3.248, -7.265], [-7.987, 0.635, -6.476], [-1.57, 0.637, -6.467], [-4.79, 0.644, -6.412], [-7.992, 2.595, -6.443], [-1.565, 2.597, -6.44], [-4.792, 2.593, -6.381], [-4.784, -0.001, -4.577], [-4.786, 3.245, -4.569], [-1.587, 0.001, -4.607], [-1.589, 3.237, -4.603], [-7.976, 0.002, -4.611], [-7.975, 3.236, -4.607], [-6.377, 2.599, -3.682], [-6.377, 0.642, -3.682], [-3.188, 2.599, -3.682], [-3.188, 0.642, -3.682], [0.0, 2.599, -3.682], [0.0, 0.642, -3.682], [-3.188, 0.002, -1.841], [-3.188, 3.239, -1.841], [0.0, 0.002, -1.841], [0.0, 3.239, -1.841], [-6.377, 0.002, -1.841], [-6.377, 3.239, -1.841], [-4.783, 2.599, -0.92], [-4.783, 0.642, -0.92], [-1.594, 2.599, -0.92], [-1.594, 0.642, -0.92], [-7.971, 2.599, -0.92], [-7.971, 0.642, -0.92], [-1.594, 0.002, 0.92], [-1.594, 3.239, 0.92], [-7.971, 0.002, 0.92], [-7.971, 3.239, 0.92], [-4.783, 0.002, 0.92], [-4.783, 3.239, 0.92], [-3.188, 2.599, 1.841], [-3.188, 0.642, 1.841], [0.0, 2.599, 1.841], [0.0, 0.642, 1.841], [-6.377, 2.599, 1.841], [-6.377, 0.642, 1.841], [0.0, 0.002, 3.682], [0.0, 3.239, 3.682], [-6.377, 0.002, 3.682], [-6.377, 3.239, 3.682], [-3.188, 0.002, 3.682], [-3.188, 3.239, 3.682], [-1.593, 2.604, 4.616], [-1.597, 0.643, 4.607], [-7.978, 2.602, 4.591], [-7.974, 0.649, 4.587], [-4.775, 2.596, 4.587], [-4.778, 0.643, 4.593], [-7.982, 5.198, 6.403], [-4.751, 5.188, 6.414], [-1.61, 5.2, 6.435], [-4.756, 3.235, 6.43], [-7.996, 3.245, 6.444], [-1.596, 3.242, 6.49], [-6.369, 0.652, 7.272], [-6.371, 2.599, 7.289], [-0.006, 0.662, 7.328], [-3.186, 0.629, 7.388], [-3.194, 2.588, 7.412], [-0.002, 2.622, 7.42], [-6.362, 5.178, 9.046], [-0.024, 5.235, 9.121], [-6.379, 3.243, 9.101], [-3.172, 5.174, 9.233], [-3.218, 3.216, 9.279], [-9.555, 3.249, 9.355], [-7.962, 0.583, 10.058], [-4.78, 0.629, 10.132], [-4.871, 2.627, 10.177], [-7.861, 2.56, 10.199], [-1.579, 0.6, 10.214], [-1.633, 2.587, 10.307], [-6.386, 0.366, 11.974], [-9.492, 4.608, 11.998], [-6.45, 2.921, 12.412], [-3.102, 0.816, 12.454], [-1.886, 3.253, 12.846], [-4.433, 4.088, 13.946], [-9.201, 1.946, 14.386], [-7.15, 4.378, 14.667], [-5.644, 1.706, 15.203], [-0.294, 4.481, 15.234], [-2.666, 0.368, 15.435], [-2.548, 2.988, 15.454], [-8.067, 3.1, 16.858], [-8.013, 0.472, 16.847], [-0.854, 1.662, 16.982], [-4.867, 4.312, 17.196], [-3.466, 1.704, 17.584], [-1.32, 4.274, 18.284], [-6.158, 1.776, 18.333], [-8.796, 1.783, 19.078], [-7.418, 4.363, 19.574], [-1.839, 1.661, 19.679], [-4.338, 0.468, 19.837], [-4.205, 3.073, 19.783]]}, "structure_relaxed_in_r2scan": {"lattice_angstrom": [[0.0, 5.194, 0.0], [-9.565, 0.0, 0.0], [0.445, 2.367, 37.269]], "species": ["Rh", "Rh", "Rh", "La", "Rh", "La", "Rh", "Rh", "La", "Rh", "Rh", "La", "La", "Ga", "Ga", "Ga", "N", "N", "N", "N", "Ga", "N", "N", "Ga", "Ga", "Ga", "N", "Ga", "Ga", "N", "N", "N", "N", "N", "Ga", "Ga", "Ga", "Ga", "N", "Ga", "N", "Ga", "N", "Ga", "N", "Ga", "N", "Ga", "N", "Ga", "N", "Ga", "N", "Ga", "N", "Ga", "N", "Ga", "N", "Ga", "N", "Ga", "N", "Ga", "N", "Ga", "N", "Ga", "N", "Ga", "N", "Ga", "N", "Ga", "N", "Ga", "N", "Ga", "N", "Ga", "N", "Ga", "N", "Ga", "N", "Ga", "Ga", "Ga", "N", "N", "N", "N", "Ga", "N", "N", "Ga", "Ga", "Ga", "Ga", "N", "Ga", "N", "N", "N", "N", "Ga", "Ga", "N", "Ga", "La", "La", "Rh", "La", "Rh", "Rh", "La", "Rh", "La", "Rh", "Rh", "Rh", "Rh", "Rh", "Rh", "La", "Rh", "La", "Rh", "Rh", "La", "Rh", "Rh", "Rh"], "cartesian_positions_angstrom": [[-0.405, 0.74, -16.087], [-2.774, 2.127, -16.041], [-0.363, 3.34, -15.951], [-6.858, 4.528, -15.65], [-5.408, 1.904, -15.183], [-3.333, 4.773, -14.944], [-8.097, 1.861, -14.465], [-1.226, 1.909, -13.877], [-9.488, 4.784, -13.206], [-6.184, 0.426, -12.768], [-3.229, 0.332, -12.364], [-6.5, 2.92, -12.091], [-2.975, 2.862, -11.987], [-4.764, 5.21, -10.253], [-7.859, 5.205, -10.177], [-1.69, 5.212, -10.187], [-7.917, 3.249, -10.131], [-4.776, 3.213, -10.094], [-1.644, 3.252, -10.042], [-9.549, 0.643, -9.352], [-9.556, 2.616, -9.306], [-6.328, 0.66, -9.182], [-3.219, 0.666, -9.141], [-6.344, 2.607, -9.101], [-3.218, 2.607, -9.052], [-9.559, 5.189, -7.448], [-9.555, 3.232, -7.404], [-6.36, 5.201, -7.349], [-3.193, 5.203, -7.33], [-6.368, 3.251, -7.297], [-3.195, 3.257, -7.26], [-7.983, 0.642, -6.471], [-1.565, 0.644, -6.463], [-4.784, 0.651, -6.408], [-7.991, 2.601, -6.446], [-1.56, 2.603, -6.442], [-4.786, 2.598, -6.383], [-4.784, 0.001, -4.583], [-4.785, 3.246, -4.564], [-1.586, 0.003, -4.614], [-1.588, 3.24, -4.597], [-7.976, 0.003, -4.618], [-7.974, 3.238, -4.601], [-6.377, 2.599, -3.682], [-6.377, 0.642, -3.682], [-3.188, 2.599, -3.682], [-3.188, 0.642, -3.682], [0.0, 2.599, -3.682], [0.0, 0.642, -3.682], [-3.188, 0.002, -1.841], [-3.188, 3.239, -1.841], [0.0, 0.002, -1.841], [0.0, 3.239, -1.841], [-6.377, 0.002, -1.841], [-6.377, 3.239, -1.841], [-4.783, 2.599, -0.92], [-4.783, 0.642, -0.92], [-1.594, 2.599, -0.92], [-1.594, 0.642, -0.92], [-7.971, 2.599, -0.92], [-7.971, 0.642, -0.92], [-1.594, 0.002, 0.92], [-1.594, 3.239, 0.92], [-7.971, 0.002, 0.92], [-7.971, 3.239, 0.92], [-4.783, 0.002, 0.92], [-4.783, 3.239, 0.92], [-3.188, 2.599, 1.841], [-3.188, 0.642, 1.841], [0.0, 2.599, 1.841], [0.0, 0.642, 1.841], [-6.377, 2.599, 1.841], [-6.377, 0.642, 1.841], [0.0, 0.002, 3.682], [0.0, 3.239, 3.682], [-6.377, 0.002, 3.682], [-6.377, 3.239, 3.682], [-3.188, 0.002, 3.682], [-3.188, 3.239, 3.682], [-1.596, 2.601, 4.624], [-1.598, 0.641, 4.601], [-7.98, 2.599, 4.596], [-7.975, 0.646, 4.583], [-4.776, 2.595, 4.594], [-4.779, 0.641, 4.587], [-7.993, 5.192, 6.407], [-4.768, 5.181, 6.414], [-1.62, 5.192, 6.435], [-4.769, 3.229, 6.428], [-8.009, 3.241, 6.436], [-1.609, 3.234, 6.486], [-6.382, 0.646, 7.27], [-6.387, 2.593, 7.297], [-0.019, 0.655, 7.322], [-3.2, 0.622, 7.372], [-3.209, 2.579, 7.425], [-0.013, 2.611, 7.426], [-6.389, 5.175, 9.057], [-0.039, 5.218, 9.124], [-6.405, 3.24, 9.093], [-3.197, 5.15, 9.214], [-3.239, 3.196, 9.284], [-9.576, 3.244, 9.32], [-7.992, 0.593, 10.052], [-4.804, 0.611, 10.123], [-4.911, 2.622, 10.193], [-7.899, 2.581, 10.225], [-1.611, 0.583, 10.183], [-1.628, 2.58, 10.316], [-6.451, 0.336, 11.984], [-9.591, 4.739, 12.061], [-6.37, 2.923, 12.419], [-3.202, 0.749, 12.34], [-1.784, 3.133, 12.844], [-4.352, 4.07, 13.914], [-9.101, 2.034, 14.397], [-7.071, 4.409, 14.695], [-5.546, 1.722, 15.208], [-0.227, 4.509, 15.312], [-2.626, 0.424, 15.486], [-2.518, 3.034, 15.494], [-7.998, 3.135, 16.904], [-7.979, 0.504, 16.878], [-0.808, 1.709, 16.978], [-4.804, 4.364, 17.176], [-3.364, 1.748, 17.658], [-1.25, 4.338, 18.329], [-6.064, 1.804, 18.337], [-8.715, 1.8, 19.057], [-7.269, 4.383, 19.59], [-1.701, 1.711, 19.731], [-4.181, 0.498, 19.862], [-4.123, 3.102, 19.806]]}}], "notes_on_the_results": {"notes": ["in 1 of its 2 cells the two crystals have mixed, so the interface isn't abrupt: the barrier there is that of the mixed layer found, and not of the contact's own crystal and face, and the interface energy includes the heat of that reaction, as far as this thin cell and short search let it go", "the search could add or remove atoms at the chemical potentials given, as if from a reservoir, and the interface energy includes what that gained; had the two crystals been their only source, with pure elements left over, the same cells would give 1.51 J/m², or less if those elements reacted in turn"]}, "run_times": ["structure search with the learned potential PET-MAD, 2 runs (133 to 137 atoms): 929 to 1,096 s each on 16 vCPUs (AMD EPYC).", "r²SCAN relaxation in our DFT code, 2 runs (133 to 137 atoms): 733 to 798 s each on 16 vCPUs (AMD EPYC, Intel Xeon).", "r²SCAN single point in our DFT code (137 atoms): 1,246 s on 16 vCPUs (AMD EPYC).", "r²SCAN single point in our DFT code (133 atoms): 273 s on 16 vCPUs (AMD EPYC)."]}